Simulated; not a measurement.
{"formula": "Cs4Bi2CdCl12", "space_group": "R-3m", "property": "refractive index and optical absorption", "method": {"name": "r²SCAN with spin–orbit coupling, by independent particles, with the shift that would give HSE06's gap without the coupling, and without excitons, local fields or phonons", "program": "dft", "known_error": "In our tests it missed 15 measured gaps of compounds of Tl, Pb or Bi by 0.4 eV on average, mostly too low, and eight refractive indices were 4% too high."}, "notes": ["Each transition is smeared by 0.1 eV, which limits how well an onset is placed.", "The remaining notes are on the crystal's structure and ground state.", "Without spin–orbit coupling, the gap in r²SCAN+rVV10 of a compound of Pb, Bi or Po can be far wider than the real one, as it is in PbTe and Bi₂Te₃.", "With spin–orbit coupling a gap in r²SCAN+rVV10 is usually too narrow, so it needn't be nearer the real one than the gap without."], "structure": {"cell": {"a": 7.524, "c": 37.013}, "sites": [["Cs", "6c", 0, 0, 0.1258], ["Cs", "6c", 0, 0, 0.3765], ["Bi", "6c", 0, 0, 0.2454], ["Cd", "3a", 0, 0, 0], ["Cl", "18h", 0.1624, 0.8376, 0.9595], ["Cl", "18h", 0.166, 0.834, 0.2073]], "relaxed_in": "r²SCAN+rVV10", "starting_structure": "a calculated one from the Open Quantum Materials Database"}, "values": {"refractive_index_at_long_wavelengths": 1.86, "electronic_permittivity": 3.45, "refractive_index_at_589_nm": 1.93, "birefringence_at_long_wavelengths": 0.005, "birefringence_at_589_nm": 0.006, "abbe_number": 15, "onset_of_direct_absorption_at_1_per_μm_eV": 3.55, "onset_above_band_gap_eV": 0.13, "onset_of_direct_absorption_at_10_per_μm_eV": 3.79, "direct_absorption_at_589_nm_per_μm": 0, "efficiency_of_an_ideal_solar_cell_0.5_μm_thick_by_direct_absorption_percent": 1.1}, "ground_state": {"method": "r²SCAN+rVV10", "program": "dft", "energy_above_hull_meV_per_atom": 0, "magnetic_order": "none"}, "notes_on_the_results": {"notes": ["Every transition is moved up by 0.50 eV, which without the coupling would make the least direct gap 3.86 eV, as in HSE06. The coupling narrows r²SCAN's least direct gap by 0.45 eV, to 2.91 eV, which the shift makes 3.42 eV. It narrows r²SCAN's band gap by 0.45 eV, and the same change turns the 3.86 eV in HSE06 into 3.42 eV.", "Up to 10 eV, the mean ε₂, smoothed, has peaks of 3.5 at 4.0 eV, 2.9 at 5.1 eV, 3.6 at 5.9 eV and 3.8 at 9.3 eV.", "Without the coupling, by the same functional and shift, absorption would reach 1 per μm at 4.09 eV, which is 0.23 eV above its band gap of 3.86 eV; the index at 589 nm would be 1.92; the Abbe number would be 21.5; a film's efficiency would be 0.0%."]}, "run_times": {"this_property": ["r²SCAN single point, 2 runs (19 atoms): 9 s (64 k-points) and 10 s (25 k-points) on 4 vCPUs (AMD EPYC).", "r²SCAN single point with band energies (19 atoms, 25 k-points, bands at 26 k-points): 10 s on 16 vCPUs (AMD EPYC).", "r²SCAN single point with band energies (19 atoms, 25 k-points, bands at 5 k-points): 13 s on 4 vCPUs (AMD EPYC).", "HSE06 single point with band energies (19 atoms, 16 k-points, bands at 2 k-points): 31 s on 16 vCPUs (AMD EPYC).", "r²SCAN+SOC single point with band energies (19 atoms, 25 k-points, with a search for the band edges over many further k-points): 18 s on 16 vCPUs (AMD EPYC).", "r²SCAN+SOC single point with independent-particle optics (19 atoms, 32 k-points, 864-point k-mesh for the optics, 210 empty bands): 43 min on 16 vCPUs (AMD EPYC).", "r²SCAN single point with independent-particle optics (19 atoms, 32 k-points, 864-point k-mesh for the optics, 105 empty bands): 2.9 min on 16 vCPUs (AMD EPYC).", "r²SCAN single point with independent-particle optics (19 atoms, 32 k-points, 105 empty bands): 20 min on 4 vCPUs (AMD EPYC).", "Together these used 14 vCPU-hours."]}}